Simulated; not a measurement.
{"formula": "Au2PdIn", "space_group": "F-43m", "property": "Bader charges", "method": {"name": "r²SCAN, with Bader's analysis of the density", "program": "our DFT code", "known_error": "In our tests on over 100 crystals, our DFT code's and VASP's mean charges of an element differed by 0.01 e in the median, and by about 0.3 e at most, in perchlorates, where our DFT code's match a calculation with all the electrons."}, "notes": ["Sites are numbered by element in the order of the structure's list, and are given only where an element's atoms differ by 0.05 e or more.", "A Bader charge is not an oxidation state: in a salt it's usually smaller, and in an alloy it also counts how the atoms share the space.", "Our own script averages the atoms' charges, and gives any maximum of the density on a bond between two like atoms of a non-metal or metalloid to those atoms.", "Electrons between the atoms, as in an electride, count as an atom's unless the density has a maximum there.", "The values leave out spin–orbit coupling."], "caution": "The crystal's structure or ground state is in some doubt; see the notes after the results.", "values": {"mean_charges_e": {"Au": -0.32, "Pd": -0.24, "In": 0.88}, "charges_of_unlike_sites_e": {"Au1": -0.4, "Au2": -0.25}, "mean_basin_volumes_Å3": {"Au": 18.9, "Pd": 17.0, "In": 15.2}}, "structure": {"cell": {"a": 6.544}, "sites": [["Au", "4a", 0, 0, 0], ["Au", "4c", 0.25, 0.25, 0.25], ["Pd", "4b", 0.5, 0.5, 0.5], ["In", "4d", 0.75, 0.75, 0.75]], "relaxed_in": "r²SCAN", "starting_structure": "a calculated one from the Open Quantum Materials Database"}, "ground_state": {"method": "r²SCAN", "program": "our DFT code", "energy_above_hull_meV_per_atom": 34, "magnetic_order": "none"}, "notes_on_the_results": {"notes": ["The remaining notes are on the crystal's structure and ground state.", "Another structure of this formula, one from Alexandria in space group P4/mmm, lies 31 meV per atom below the crystal."]}, "run_times": {"this_property": ["Our DFT code, r²SCAN single point with Bader charges (4 atoms, 15×15×15 k-mesh): 24 s on 4 vCPUs (Intel Xeon)."]}}